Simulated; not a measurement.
{"formula": "Ce4Sn3Si", "space_group": "Pm", "property": "electric field gradients and quadrupole couplings", "method": {"name": "r²SCAN", "program": "dft", "known_error": "In our tests on 74 crystals, none a known magnet or with a U, 83 quadrupole couplings lay typically 10% from the measured ones, but small ones can be far off, and in four salts with nearly degenerate d orbitals Fe's Mössbauer splittings were mostly 1.6 to 3 times too large."}, "notes": ["The gradients are for atoms at rest. Vzz is the tensor's principal value of largest size. A site's number counts its element's sites in the structure's order.", "Spin–orbit coupling is left out, which can move the gradients at and beside Ce and Sn. In our tests it moved some heavy elements' by next to nothing, and Bi's in Bi₂Se₃ by over half.", "The gradients are those of the magnetic state, whose order, uneven filling of the orbitals or slight distortion can give a site a gradient or an asymmetry that the structure's symmetry forbids. Where it makes a site's atoms differ, the largest is given.", "The remaining notes are on the crystal's structure and ground state.", "r²SCAN leaves the 4f electron of trivalent Ce at the Fermi level, which can make an insulator a metal. A partly filled 4f shell has several states in r²SCAN, and a calculation can end in one that is up to 0.1 eV per atom above the lowest.", "r²SCAN can give a metal moments that are too large, or that the real one lacks, and can choose the wrong order."], "caution": "Some of these results are doubtful; see the notes after them.", "values": {"sites": {"Ce1": {"Vzz_1e21_V_per_m2": null}, "Ce2": {"Vzz_1e21_V_per_m2": null}, "Ce3": {"Vzz_1e21_V_per_m2": null}, "Ce4": {"Vzz_1e21_V_per_m2": null}, "Sn1": {"Vzz_1e21_V_per_m2": -14.8, "asymmetry": 0.09}, "Sn2": {"Vzz_1e21_V_per_m2": -16.9, "asymmetry": 0.61}, "Sn3": {"Vzz_1e21_V_per_m2": -14.9, "asymmetry": 0.34}, "Si": {"Vzz_1e21_V_per_m2": -3.68, "asymmetry": 0.12, "Vzz_axis": "at 90° to its shortest bond (to Sn)"}}}, "structure": {"cell": {"a": 6.281, "b": 4.298, "c": 8.734, "beta": 90.29}, "sites": [["Ce", "1a", 0, 0, 0], ["Ce", "1a", 0.2497, 0, 0.5264], ["Ce", "1b", 0.4821, 0.5, 0.8718], ["Ce", "1b", 0.7591, 0.5, 0.3817], ["Sn", "1a", 0.5284, 0, 0.1535], ["Sn", "1a", 0.7435, 0, 0.6606], ["Sn", "1b", 0.2279, 0.5, 0.2376], ["Si", "1b", 0.0169, 0.5, 0.7356]], "relaxed_in": "r²SCAN", "starting_structure": "a calculated one from the Open Quantum Materials Database"}, "ground_state": {"method": "r²SCAN", "program": "dft", "energy_above_hull_meV_per_atom": 37, "magnetic_order": "antiferromagnetic"}, "notes_on_the_results": {"notes": ["In 10²¹ V/m², Vzz comes out as +3.86 (asymmetry 0.47) at Ce1, −2.97 (asymmetry 0.48) at Ce2, −3.92 (asymmetry 0.57) at Ce3 and −2.81 (asymmetry 0.56) at Ce4. That isn't given as a value, since the f shell may be partly filled, and this calculation can't be relied on for which of its orbitals are filled.", "At Sn1, Sn2 and Sn3, a coarser mesh of k-points may change the gradient by up to a quarter, or by 0.04 × 10²¹ V/m² where it is small.", "The remaining notes are on the crystal's structure and ground state.", "One compound that might be among its lowest competing phases, Ce₅Sn₄ (structure by analogy, space group P4_12_12, with 36 atoms in its primitive cell), went uncalculated, so the energy above the hull may be too low.", "In its magnetic order, a distortion shifts atoms by up to 0.02 Å, which is averaged out in the structure that is given."]}, "run_times": {"this_property": ["r²SCAN single point with electric field gradients, with its SCF unconverged, 3 runs (16 atoms, spin-polarised): from 22 min (400 k-points) to 2.5 h (180 k-points) on 16 vCPUs, summing to 3.4 h.", "r²SCAN single point with electric field gradients (16 atoms, 400 k-points, spin-polarised): 2.9 h on 32 vCPUs (Intel Xeon).", "r²SCAN single point with electric field gradients, 2 runs (16 atoms, 180 k-points, spin-polarised): 68 to 84 min each on 16 vCPUs (Intel Xeon).", "r²SCAN single point (16 atoms, 180 k-points, spin-polarised): 77 min on 16 vCPUs (Intel Xeon).", "Together these used 210 vCPU-hours."]}}